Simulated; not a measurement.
{"formula": "InVBr4", "space_group": "C2/m", "property": "plasma frequency and Fermi velocity", "method": {"name": "r²SCAN+U+rVV10 (U = 1 eV on V)", "program": "The DFT code and BoltzTraP2 26.3.1", "known_error": "In our tests on 28 metals, its plasma frequencies missed the measured ones by 13% in the median and were mostly too high, most of all in the magnets Fe and FeSn, at 1.7 and 2.6 times the measured."}, "notes": ["BoltzTraP2 interpolated the bands from 914 irreducible k-points. The sums over the Fermi surface are at 300 K, without spin–orbit coupling. The plasma frequency is Drude's, unscreened. All electrons are taken to have one mean free path λ, which isn't calculated. Correlations that make electrons heavier are left out.", "These figures depend on the U, and this method can leave a real Mott insulator metallic.", "These are the figures of the magnetic order that is given, and can change much with that order.", "The remaining notes are on the crystal's structure and ground state.", "r²SCAN+U+rVV10 can choose the wrong magnetic order, or give one to a crystal that really has none."], "caution": "Some of these results are doubtful; see the notes after them.", "structure": {"cell": {"a": 12.453, "b": 3.917, "c": 7.201, "beta": 102.18}, "sites": [["In", "2a", 0, 0, 0], ["V", "2d", 0, 0.5, 0.5], ["Br", "4i", 0.1185, 0, 0.3952], ["Br", "4i", 0.3714, 0, 0.1622]], "relaxed_in": "r²SCAN+U+rVV10 (U = 1 eV on V)", "starting_structure": "a calculated one from the Alexandria database"}, "values": {"plasma_frequency_eV": 0.3, "rms_fermi_velocity_1e5_m_per_s": 1.25, "resistivity_times_mean_free_path_1e-16_ohm_m2": 785, "lowest_plasma_frequency_eV": 0.14, "highest_plasma_frequency_eV": 0.42, "resistivity_times_mean_free_path_along_best_axis_1e-16_ohm_m2": 459, "resistivity_times_mean_free_path_along_worst_axis_1e-16_ohm_m2": null, "spin_polarisation_of_current_percent": -34}, "ground_state": {"method": "r²SCAN+U+rVV10", "program": "dft", "energy_above_hull_meV_per_atom": 91, "magnetic_order": "ferromagnetic", "kind_of_order_is_decided_in_this_method": false}, "notes_on_the_results": {"notes": ["The plasma frequency is 0.42 eV along c, 0.27 along b and 0.14 normal to the bc plane, with a root mean square of 0.30.", "The resistivity times λ is 459 × 10⁻¹⁶ Ω m² along c, 774 along b and 2900 normal to the bc plane, with a harmonic mean of 785. A product of over 999 isn't given as a value, since it is only rough, and the k-mesh's noise can make it far too low.", "The mean plasma frequency is 0.17 eV for the majority spin and 0.24 eV for the minority spin, which add in squares. In these sums the two spins have 0.04 and 0.03 states per eV and atom, with root-mean-square velocities of 0.95 and 1.57 × 10⁵ m/s. With one relaxation time, the current's spin polarisation is 34%, in favour of the minority spin.", "A plasma frequency under 0.2 eV may be mostly the k-mesh's noise.", "In this method it has few carriers, whose number rests on a slight overlap of the bands, so these figures are only rough.", "The remaining notes are on the crystal's structure and ground state.", "The magnetic order is undecided, since the lowest states are too close to rank with confidence.", "The crystal comes out as a metal with its U, which suits insulators: a U favours moments, and an order of charges or orbitals that would open a gap can be missed."]}, "run_times": {"this_property": ["r²SCAN+U+rVV10 single point with band energies, 5 runs (6 atoms, 640 k-points, spin-polarised): from 16 s (bands at 121 k-points) to 96 s (bands at 914 k-points) on 16 vCPUs (Intel Xeon), summing to 3.1 min.", "BoltzTraP2, band interpolation and Boltzmann transport, 3 runs (6 atoms, 2 bands): from 2 s (121 irreducible k-points) to 3 s (914 irreducible k-points) on 4 vCPUs (AMD EPYC), summing to 7 s.", "Together these used 50 vCPU-minutes."]}}